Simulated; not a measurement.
{"formula": "RhIrTaO6", "space_group": "P4_2nm", "property": "a calculation that gave no result", "of": {"calculation": "magnetocrystalline anisotropy", "settings": {"functional": "r2SCAN", "self-consistent": false}}, "method": {"name": "magnetocrystalline anisotropy, for the crystal as relaxed in r²SCAN", "program": "dft"}, "notes": ["The remaining notes are on the crystal's structure and ground state.", "Without a U, r²SCAN can turn an insulating oxide or halide with moments into a metal.", "The magnetic orders were compared without spin–orbit coupling, which is strong on Ir, and can change which is lowest.", "r²SCAN can give a metal moments that are too large, or that the real one lacks, and can choose the wrong order."], "structure": {"cell": {"a": 4.646, "c": 9.204}, "sites": [["Rh", "2a", 0, 0, 0], ["Ir", "2a", 0, 0, 0.3383], ["Ta", "2a", 0, 0, 0.6692], ["O", "4c", 0.1951, 0.1951, 0.1707], ["O", "4c", 0.1965, 0.1965, 0.5077], ["O", "4c", 0.2016, 0.2016, 0.8302]], "relaxed_in": "r²SCAN", "starting_structure": "a calculated one from the Alexandria database"}, "ground_state": {"method": "r²SCAN", "program": "dft", "energy_above_hull_meV_per_atom": 45, "magnetic_order": "ferromagnetic"}, "notes_on_the_results": {"notes": ["The anisotropy is not settled, since the spins' response to spin–orbit coupling could not be solved.", "The remaining notes are on the crystal's structure and ground state.", "Spin–orbit coupling takes the ground state's density of states at the Fermi level from 0.04 to 0.01 per eV per atom."]}, "run_times": {"this_calculation": ["r²SCAN single point with force-theorem magnetic anisotropy, stopped by an error (18 atoms, 216 k-points, spin-polarised): 31 s on 16 vCPUs (AMD EPYC)."]}}